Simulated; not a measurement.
{"formula": "ScPdBi", "space_group": "F-43m", "property": "pair of antisites", "of": {"defect": "Bi and Sc on each other's sites", "charge": 0}, "method": {"name": "r²SCAN supercell, relaxed in a fixed cell", "program": "dft", "known_error": "It wasn't checked against measurement; in our tests larger cells changed it by up to 0.52 eV, and may change it by more where the two atoms aren't neighbours or leave their sites."}, "notes": ["Two nearby atoms of unlike elements, from among Bi, Pd and Sc, were exchanged in a supercell of 60 atoms that repeats every 12.1 Å, and all atoms were relaxed in the fixed cell.", "This functional tends to spread holes that may really be localised, with a distortion and a deep level, and no starting structure was made to localise a single one.", "Only the neutral defect was calculated, though in a crystal with a gap a charged one may cost less.", "The values leave out spin–orbit coupling.", "The remaining notes are on the crystal's structure and ground state.", "The ground state's two gaps alone don't show whether spin–orbit coupling has inverted the bands.", "Without spin–orbit coupling, the gap in r²SCAN of a compound of Pb, Bi or Po can be far wider than the real one, as it is in PbTe and Bi₂Te₃."], "values": {"energy_to_exchange_two_nearby_atoms_eV": 4.3}, "structure": {"cell": {"a": 6.469}, "sites": [["Sc", "4a", 0, 0, 0], ["Pd", "4c", 0.25, 0.25, 0.25], ["Bi", "4b", 0.5, 0.5, 0.5]], "relaxed_in": "r²SCAN", "starting_structure": "a calculated one from the Materials Project"}, "ground_state": {"method": "r²SCAN", "program": "dft", "energy_above_hull_meV_per_atom": 0, "magnetic_order": "none"}, "notes_on_the_results": {"notes": ["The cheapest pair that stays exchanged is Bi–Sc (3.23 Å), whose exchange takes 4.30 eV.", "The mean distance to the atoms that were nearest to each site goes from 2.80 to 2.69 Å with Sc on Bi's site (4 Pd) and from 2.80 to 2.84 Å with Bi on Sc's site (4 Pd).", "It has a moment of 0.77 μB. This cell's electrons don't divide between the spins in whole numbers, as a lone defect's would, so its moment is unsure. The crystal's gap in r²SCAN is 0.25 eV, and the swap leaves 2.0 holes in the valence band or near it. Electrons or holes crowd the band of so small a cell, and an estimate of that, 0.21 eV, has been taken off the energy. Even so, the swap's energy can lie 0.5 eV from a lone one's.", "A learned potential (PET-OMat) gave DFT its first guesses, and found no other low minimum by pushing the atoms around this pair, leaving aside any in which it goes back. Also relaxed: Bi–Pd (5.36 Å), 2.02 eV higher. Bi–Pd (2.80 Å), Pd–Sc (2.80 Å) and Pd–Sc (5.36 Å) don't count, since on relaxing one of the two atoms goes back to its own site. But the exchange of Bi–Pd (2.80 Å) then leaves another defect, with an atom of Pd 3.0 Å from the nearest Pd site. That takes only about 1.8 eV, on the relaxation's k-points and with no further check, so the crystal may disorder more easily than its swap suggests."]}, "run_times": {"this_property": ["The learned potential PET-OMat, relaxations of a supercell with an antisite pair, 2 runs (60 atoms): 54 s (3 defect positions) and 76 s (2 defect positions) on 16 vCPUs (AMD EPYC).", "r²SCAN relaxation in a fixed cell, 9 runs (60 atoms, 2×2×2 k-mesh): from 30 s (4 steps) to 5.7 min (18 steps) on 16 vCPUs, summing to 22 min.", "r²SCAN single point, 11 runs (60 atoms): from 59 s (2×2×2 k-mesh, spin-polarised) to 5.8 min (3×3×3 k-mesh, spin-polarised) on 16 vCPUs (Intel Xeon), summing to 28 min.", "r²SCAN single point, 2 runs (3 atoms): 6 s (160 k-points) and 10 s (540 k-points) on 4 vCPUs (Intel Xeon).", "Together these used 14 vCPU-hours.", "Its runs, timed or not, include those on the perfect crystal."]}}